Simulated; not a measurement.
{"formula": "PbGa2O4", "space_group": "Ama2", "property": "spin–orbit splittings at the band edges", "method": {"name": "r²SCAN with spin–orbit coupling", "program": "dft", "known_error": "In our tests on 11 semiconductors with no atom heavier than tellurium, r²SCAN's split-off energies were typically 5% under the measured ones (in Carrier and Wei, arXiv:cond-mat/0403409), while its gaps are usually too narrow, and its spin splittings have had only one test against measurement (Sakano et al., arXiv:1205.3005)."}, "notes": ["The bands, and so the gap, were made self-consistent with spin–orbit coupling, with no atom moved.", "Coordinates of k are in the reciprocal axes of the conventional cell.", "The remaining notes are on the crystal's structure and ground state.", "The gap in r²SCAN is typically 20 to 30% too narrow, by our tests.", "With spin–orbit coupling a gap in r²SCAN is usually too narrow, so it needn't be nearer the real one than the gap without."], "structure": {"cell": {"a": 8.587, "b": 9.433, "c": 5.236}, "sites": [["Pb", "4b", 0.25, 0.028, 0], ["Ga", "8c", 0.0524, 0.1726, 0.4635], ["O", "4a", 0, 0, 0.3268], ["O", "4b", 0.25, 0.1898, 0.3223], ["O", "8c", 0.0608, 0.1839, 0.8125]], "relaxed_in": "r²SCAN", "starting_structure": "a measured one from the Crystallography Open Database"}, "values": {"r²SCAN_gap_without_the_coupling_eV": 4.0, "r²SCAN_gap_with_the_coupling_eV": 3.79, "valence_top_at": "near k = (0.5, 0.5, 0.44)", "conduction_bottom_at": "near k = (0, 0.83, 0)", "valence_spin_splitting_meV": 15, "valence_spin_splitting_coefficient_α_eV_Å": 0.11, "conduction_spin_splitting_meV": 220, "conduction_spin_splitting_coefficient_α_eV_Å": 1.1}, "ground_state": {"method": "r²SCAN", "program": "dft", "energy_above_hull_meV_per_atom": 1, "magnetic_order": "none"}, "notes_on_the_results": {"notes": ["Without the coupling, neither edge is a threefold level that lies clear of the other bands, so no split-off energy is given.", "Spins at the valence edge: the band's two branches lie 15 meV apart. The edge lies 0.067 Å⁻¹ from the zone-boundary point k = (0.5, 0.5, 0.5), where time reversal makes them meet, and 2.0 meV higher than the band there. Near that point they part by 2αk, with a linear coefficient α of 0.11 eV Å roughly along [0 0 1], 0.09 along [1 0 0], and next to nothing at right angles to both. The spins circle round the point at right angles to k, in Rashba's pattern. Their component along any one axis makes up at most 63% of their squared length, with each direction of k weighted by its splitting squared. Rashba's pattern makes up 91% of the spins' squared length, with the same weights.", "Spins at the conduction edge: the band's two branches lie 222 meV apart. The edge lies 0.111 Å⁻¹ from the zone-boundary point k = (0, 1, 0), where time reversal makes them meet, and 72 meV lower than the band there. Near that point they part by 2αk, with a linear coefficient α of 1.09 eV Å along [0 1 0] and next to nothing across it. The spins keep mostly to one axis, along [1 0 0]. Their component along it makes up 100% of their squared length, with each direction of k weighted by its splitting squared. Rashba's pattern makes up 46% of the spins' squared length, with the same weights."]}, "run_times": {"this_property": ["r²SCAN+SOC single point with band energies (14 atoms, 48 k-points, with a search for the band edges over many further k-points): 40 s on 16 vCPUs (AMD EPYC)."]}}